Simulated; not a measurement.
{"formula": "YbBi2", "space_group": "Cmcm", "property": "electric field gradients and quadrupole couplings", "method": {"name": "r²SCAN+rVV10", "program": "dft", "known_error": "In our tests on 74 crystals, 83 quadrupole couplings of various elements lay typically 10% from the measured ones, and within 25% four times in five, though small ones can be far off."}, "notes": ["The gradients are for atoms at rest. Vzz is the tensor's principal value of largest size. A coupling is the size of eQVzz/h, for the isotope's tabulated quadrupole moment Q (Stone, IAEA, INDC(NDS)-0833, 2021, and for Bi arXiv:2503.19488). A site's number counts its element's sites in the structure's order. The gradients are calculated with harder PAW data than usual, which can change the gradients at elements other than Bi by about a tenth.", "Spin–orbit coupling is left out, which can move the gradients at and beside Yb and Bi. In our tests it moved some heavy elements' by next to nothing, and Bi's in Bi₂Se₃ by over half.", "The remaining notes are on the crystal's structure and ground state.", "r²SCAN binds trivalent Yb too weakly, by about 0.6 eV for each Yb atom beyond its usual error, and divalent YbCl₂ by 0.4, in our tests against measurement. It also puts Yb's filled 4f levels too high, which narrows the gap of a compound of divalent Yb or closes it."], "caution": "Some of these results are doubtful; see the notes after them.", "values": {"sites": {"Yb": {"Vzz_1e21_V_per_m2": null}, "Bi1": {"Vzz_1e21_V_per_m2": -71.9, "asymmetry": 0.81, "Vzz_axis": "along a", "isotope": "209Bi", "quadrupole_coupling_size_MHz": 734, "highest_NQR_line_MHz": 116}, "Bi2": {"Vzz_1e21_V_per_m2": -54.9, "asymmetry": 0.26, "Vzz_axis": "along b", "isotope": "209Bi", "quadrupole_coupling_size_MHz": 560, "highest_NQR_line_MHz": 92.8}}}, "structure": {"cell": {"a": 4.577, "b": 16.763, "c": 4.573}, "sites": [["Yb", "4c", 0, 0.0996, 0.25], ["Bi", "4c", 0, 0.4333, 0.25], ["Bi", "4c", 0, 0.7447, 0.25]], "relaxed_in": "r²SCAN+rVV10", "starting_structure": "a calculated one from the Materials Project"}, "ground_state": {"method": "r²SCAN+rVV10", "program": "dft", "energy_above_hull_meV_per_atom": 0, "magnetic_order": "none"}, "notes_on_the_results": {"notes": ["In 10²¹ V/m², Vzz comes out as +0.96 (asymmetry 0.74) at Yb. That isn't given as a value, since the f shell may be partly filled, and this calculation can't be relied on for which of its orbitals are filled.", "By Löwdin's projections, Bi1's p orbital along the axis of Vzz holds 1.30 electrons, and the two across it 0.99 each on average; Bi2's p orbital along the axis of Vzz holds 1.26 electrons, and the two across it 0.99 each on average. These counts move charge from anions to cations, so they compare only between sites with like neighbours, and to about 0.03 electron. In our tests such counts followed large changes of a gradient, but not always those of about 10%.", "Where the asymmetry is near 1, Vzz's sign and axis say little.", "The remaining notes are on the crystal's structure and ground state.", "Spin–orbit coupling takes the ground state's density of states at the Fermi level from 0.53 to 0.81 per eV per atom. So large a change may come from a sharp peak, and is then unreliable."]}, "run_times": {"this_property": ["r²SCAN+rVV10 single point with electric field gradients, 2 runs (6 atoms, 800 eV cutoff): 52 s (1,050 k-points) and 78 s (2,400 k-points) on 16 vCPUs (AMD EPYC).", "r²SCAN+rVV10 single point (6 atoms, 512 k-points): 39 s on 4 vCPUs (AMD EPYC).", "Together these used 37 vCPU-minutes."]}}